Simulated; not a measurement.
{"step": "MoBr2* → MoBr* + Br*", "face": "Mo₃Si(110)", "about": "Part of a network of reactions for the thermal atomic layer deposition of Mo3Si on itself. The slab was cut from the crystal at rev-vdW-DF2's lattice (a = 4.891 Å), and is 6.7 Å thick, with its lowest 44% of atoms held and Si outermost. In rev-vdW-DF2 it had the lowest surface energy of 15 endings of 5 low-index faces that aren't polar, each in its smallest cell, at chemical potentials midway between those of the film's equilibria with its two neighbouring solids. In rev-vdW-DF2's tests of this slab with Cl, CO and an adatom, a finer k-mesh than the energies' moved an energy of adsorption by up to 0.008 eV (0.5%), a wider cell (where the site was the same) by 0.005 eV (0.3%), and more held layers by 0.05 eV (3.1%), where the percentages are of those energies' mean size.", "method": "Plane-wave PAW DFT in our DFT code. rev-vdW-DF2 made the structures and vibrations, from starts that learned potentials proposed, and r²SCAN+rVV10, optB88-vdW and RPBE are single points on those structures. optB88-vdW is close kin to rev-vdW-DF2, so their agreement shows little, and RPBE has no dispersion, so it binds large fragments too weakly. A star marks what is adsorbed. Each fragment is alone in its cell on a clean face, where a film that grows is crowded and rough. Energies are electronic, with no zero-point energy unless they say so. The slab is Mo48Si24, with its lowest 32 atoms held, in a cell of 1.35 nm² by 22.5 Å, with a dipole correction. Its k-mesh is 2×2 shifted for structures and 3×3 shifted for energies, which are extrapolated from a Gaussian smearing of 0.2 eV. Each energy had a search for lower electronic states. rev-vdW-DF2's also tested for a magnet, and the other methods have spin only where it found one. Wavenumbers are with the slab held still, so by the reduced mass the stretch of a bond to one of its atoms is too low, by up to about half where that atom is much the lighter. Reactants and products are each at their lowest found, and apart, from runs that aren't among those timed here. Atoms count as bonded within 1.22 times the sum of their covalent radii plus 0.1 Å, and hollows of different stacking aren't told apart.", "search": "The learned potential PET-MAD began 18 scans and 40 guesses with the bonds half made, and refined the lowest, which it also tried at 24 other places. Another learned potential climbed from 32 copies of the lowest tops. DFT tried 4 of the lowest paths, and a lower one may exist. Moves between sites and conformers are taken to be faster than the step. One calculator jumped between all these structures, which is the likely cause of any warning on its trajectory's energy.", "known_errors": ["Against 15 barriers of small molecules on Ru, Rh, Ir and NiAl, derived from measurements (three are those of functionals that match molecular beams, one of them RPBE), the mean absolute error was 0.41 eV (46% of the mean size) in rev-vdW-DF2, 0.50 (55%) in r²SCAN+rVV10, 0.35 (39%) in optB88-vdW and 0.16 (18%) in RPBE. On average rev-vdW-DF2 put the 7 from the gas 0.56 eV (77%) too low, the 5 splittings on the surface 0.29 eV (31%) too low and the 3 recombinations 0.28 eV (22%) too high. In rev-vdW-DF2, 29 differences between them of over 0.2 eV (0.87 on average) were 58% off, and 86% had the right sign. So rev-vdW-DF2 missed our pass mark (0.2 eV and 25%, with differences under 50% off and 85% right in sign). RPBE met it. Trends between faces are barely tested. No measured case had a halogen, a precursor or a large ligand, or was on Mo or a silicide.", "In all 26 whole reactions that were checked against tabulated enthalpies (of metal halides, carbonyls and RuO₄), all four methods put the way from the gaseous precursor to the film too far uphill, by a mean 1.6 to 1.9 eV a molecule (47% to 57% of the mean size). Their spread doesn't show this error, and how it's shared among the steps is unknown.", "A random 162 steps were searched again on PET-MAD alone, about three times as hard and from another seed. In rev-vdW-DF2 its top was over 0.1 eV lower (about 14% of a typical barrier) in 24, and that much higher in 11. Only 10 of the lower ones were converged saddles that lead to the products, and those were at most 0.5 eV lower.", "As a test of the program alone, VASP made r²SCAN+rVV10 single points on the same structures for 1099 steps of smaller fragments without spin. Its barriers differed from our DFT code's by a mean 0.004 eV (0.6% of their mean size), and by at most 0.03."], "outcome": "The top is a saddle that was converged on DFT's forces, with a negative curvature along its mode. DFT relaxations from its two sides gave the structures before and after it. Those could stop at 0.05 eV/Å, so either may be a shelf and no true minimum.", "top_above_the_reactants_eV": {"rev-vdW-DF2": 0.4, "r²SCAN+rVV10": 0.45, "optB88-vdW": 0.37, "RPBE": 0.22, "range": "0.23 eV, 64% of their mean size (0.08 eV without RPBE)"}, "reaction_energy_eV": {"rev-vdW-DF2": 0.3, "r²SCAN+rVV10": 0.32, "optB88-vdW": 0.3, "RPBE": 0.06, "range": "0.26 eV, 106% of their mean size (0.02 eV without RPBE)", "signs": "agree"}, "rates": {"about": "By transition-state theory, at kT/h over the highest in free energy of the top and the two sides, with no tunnelling, diffusion or count of equivalent paths. Where two fragments meet, a constant is per site, and is to be multiplied by both coverages. The adsorbate's atoms vibrate harmonically on a rigid slab, with imaginary modes and those under 50 cm⁻¹ raised to that, which understates the entropy of what is loosely bound.", "°C": [200, 300, 400], "forward": {"rev-vdW-DF2_zero_point_change_to_the_top_eV": -0.01, "rev-vdW-DF2_prefactor_over_the_top_at_300_°C_per_s": "5.4e+12", "log10_rate_constant_per_s": {"rev-vdW-DF2": [8.6, 9.3, 9.9], "r²SCAN+rVV10": [8.0, 8.9, 9.5], "optB88-vdW": [8.8, 9.5, 10.0], "RPBE": [10.5, 10.9, 11.2], "range": [2.5, 2.0, 1.7], "range_without_RPBE": [0.8, 0.6, 0.5]}}, "backward": {"rev-vdW-DF2_zero_point_change_to_the_top_eV": 0.0, "rev-vdW-DF2_prefactor_over_the_top_at_300_°C_per_s": "2.0e+12", "log10_rate_constant_per_s": {"rev-vdW-DF2": [11.4, 11.5, 11.7], "r²SCAN+rVV10": [11.0, 11.2, 11.4], "optB88-vdW": [11.6, 11.7, 11.8], "RPBE": [10.6, 10.9, 11.1], "range": [1.0, 0.8, 0.7], "range_without_RPBE": [0.6, 0.5, 0.4]}}}, "in_rev-vdW-DF2": {"apart": {"MoBr2*": "Mo to 5 Mo and 2 Si; Br to 1 Mo (×2)", "MoBr*": "Mo to 3 Mo and 3 Si", "Br*": "Br to 1 Mo and 1 Si"}, "along_the_path": {"before": {"eV_against_the_top_on_the_structures_mesh": -0.43, "parting_Mo1–Br2_Å": 2.57, "bonded": "Mo to 5 Mo and 2 Si; Br to 1 Mo (×2)"}, "top": {"eV_against_the_top_on_the_structures_mesh": 0.0, "parting_Mo1–Br2_Å": 3.88, "bonded": "Mo to 3 Mo and 3 Si; Br to 1 Mo"}, "after": {"eV_against_the_top_on_the_structures_mesh": -0.07, "parting_Mo1–Br2_Å": 4.32, "bonded": "Mo to 3 Mo and 3 Si; Br to 1 Mo and 1 Si"}}, "at_the_top": {"bonds_to_the_slab_Å": {"Mo1–Mo(s)": [2.43, 2.87, 2.88], "Mo1–Si(s)": [2.55, 2.7, 2.77], "Br2–Mo(s)": [2.65]}, "own_bonds_Å": {"Mo1–Br3": 2.43}, "bader_charge_e": -0.4, "bader_charges_e": {"Mo1": 0.54, "Br2": -0.49, "Br3": -0.45}, "work_function_eV": {"clean": 4.7, "with_it": 5.32}, "d_band_centre_of_the_bonded_atoms_when_clean_eV": -0.34, "largest_move_of_a_slab_atom_Å": 0.17, "wavenumbers_cm-1": "37i 21 32 45 86 125 146 174 288", "structure_Å": "Mo1 0.00 0.00 0.93; Br2 -3.70 -0.40 2.05; Br3 0.47 -0.02 3.31; Mo(s) 0.64 -1.28 -1.57; Mo(s) -1.40 0.14 -1.58; Mo(s) 1.10 1.50 -0.64; Si(s) -1.31 2.21 0.10; Si(s) 2.59 -0.50 0.08; Si(s) -1.34 -1.99 0.07; Mo(s) -3.75 -1.09 -0.51"}}, "run_times": ["a search for a fragment's poses with the learned potential PET-MAD (75 atoms): 426 s on 16 vCPUs (AMD EPYC).", "a search for a step's saddles with the learned potential PET-MAD (75 atoms): 1,579 s on 16 vCPUs (AMD EPYC).", "rev-vdW-DF2 search for a saddle and its ends in our DFT code, with the learned potential PET-MAD choosing the steps, 2 runs (75 atoms): 544 to 1,161 s each on 16 vCPUs (AMD EPYC).", "rev-vdW-DF2 relaxation of a slab in our DFT code (72 atoms): 31 s on 16 vCPUs (AMD EPYC).", "rev-vdW-DF2 single point on a slab in our DFT code, with a search for lower electronic states, 3 runs (72 to 75 atoms): 19 to 304 s each on 16 vCPUs (AMD EPYC).", "r²SCAN+rVV10 single point on a slab in our DFT code, with a search for lower electronic states, 2 runs (72 to 75 atoms): 95 to 218 s each on 16 vCPUs (AMD EPYC).", "optB88-vdW single point on a slab in our DFT code, with a search for lower electronic states, 2 runs (72 to 75 atoms): 30 to 62 s each on 16 vCPUs (AMD EPYC).", "RPBE single point on a slab in our DFT code, with a search for lower electronic states, 2 runs (72 to 75 atoms): 39 to 49 s each on 16 vCPUs (AMD EPYC).", "searches for saddles and their ends with a learned potential, and not DFT (75 atoms): 26 s on one shared H100.", "rev-vdW-DF2 force constants of an adsorbate by finite differences in our DFT code (75 atoms): 350 s on 16 vCPUs (AMD EPYC)."]}